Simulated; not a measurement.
{"formula": "Ni3PtGe4", "space_group": "Pm", "property": "Bader charges", "method": {"name": "r²SCAN, with Bader's analysis of the density", "program": "our DFT code", "known_error": "In our tests on over 100 crystals, our DFT code's and VASP's mean charges of an element differed by 0.01 e in the median, and by about 0.3 e at most, in perchlorates, where our DFT code's match a calculation with all the electrons."}, "notes": ["Sites are numbered by element in the order of the structure's list, and are given only where an element's atoms differ by 0.05 e or more.", "A Bader charge is not an oxidation state: in a salt it's usually smaller, and in an alloy it also counts how the atoms share the space.", "Our own script averages the atoms' charges, and gives any maximum of the density on a bond between two like atoms of a non-metal or metalloid to those atoms.", "Electrons between the atoms, as in an electride, count as an atom's unless the density has a maximum there.", "The values leave out spin–orbit coupling."], "values": {"mean_charges_e": {"Ni": -0.11, "Pt": -0.8, "Ge": 0.28}, "charges_of_unlike_sites_e": {"Ni1": -0.1, "Ni2": -0.17, "Ni3": -0.05, "Ge1": 0.28, "Ge2": 0.34, "Ge3": 0.23, "Ge4": 0.26}, "mean_basin_volumes_Å3": {"Ni": 12.0, "Pt": 19.0, "Ge": 14.5}}, "structure": {"cell": {"a": 5.404, "b": 3.523, "c": 5.933, "beta": 90.13}, "sites": [["Ni", "1a", 0, 0, 0], ["Ni", "1a", 0.4924, 0, 0.8929], ["Ni", "1b", 0.5025, 0.5, 0.5085], ["Pt", "1b", 0.0031, 0.5, 0.3886], ["Ge", "1a", 0.3263, 0, 0.2755], ["Ge", "1a", 0.8002, 0, 0.6248], ["Ge", "1b", 0.1975, 0.5, 0.7922], ["Ge", "1b", 0.6874, 0.5, 0.0962]], "relaxed_in": "r²SCAN", "starting_structure": "a calculated one from the Open Quantum Materials Database"}, "ground_state": {"method": "r²SCAN", "program": "our DFT code", "energy_above_hull_meV_per_atom": 7, "magnetic_order": "none"}, "run_times": {"this_property": ["Our DFT code, r²SCAN single point with Bader charges (8 atoms, 756 k-points): 22 s on 16 vCPUs (AMD EPYC)."]}}